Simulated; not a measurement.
{"formula": "C2H10As2N2O4", "space_group": "C2/c", "property": "doping limits", "method": {"name": "r²SCAN+rVV10 supercells of the charged native defects, at one k-point, corrected for their size, and set against HSE06's band edges", "program": "VASP 6.6.1, with our DFT code for the band edges and the permittivity, and pydefect 0.10.1 for the correction", "known_error": "Where two crystals' limits differed by 0.75 eV or more, the one with the lower value had reached the higher measured carrier density in 26 of 26 p-type pairs, mostly against three oxides, and 36 of 47 n-type ones, and in wide gaps the limits can be too hopeful by 0.7 eV or more."}, "notes": ["A limit is the Fermi level at which the first of these native defects costs nothing, and says nothing of whether a dopant dissolves or is shallow.", "The remaining notes are on the crystal's structure and ground state.", "The gap in r²SCAN+rVV10 is typically 20 to 30% too narrow, by our tests."], "structure": {"cell": {"a": 17.807, "b": 4.656, "c": 12.819, "beta": 133.5}, "sites": [["C", "8f", 0.0412, 0.0017, 0.2473], ["H", "8f", 0.034, 0.1871, 0.6904], ["H", "8f", 0.0343, 0.193, 0.1918], ["H", "8f", 0.1514, 0.1834, 0.451], ["H", "8f", 0.1517, 0.1881, 0.9489], ["H", "8f", 0.2048, 0.0024, 0.401], ["As", "8f", 0.1661, 0.4746, 0.1547], ["O", "8f", 0.1612, 0.4979, 0.5163], ["O", "8f", 0.2008, 0.0973, 0.1981], ["N", "8f", 0.1438, -0.0003, 0.3956]], "relaxed_in": "r²SCAN+rVV10", "starting_structure": "a measured one from the Crystallography Open Database"}, "values": {"host_band_gap_eV": 4.77, "p_type_limit_above_valence_band_eV": null, "n_type_limit_below_conduction_band_eV": null, "growth_for_these_limits": "the one that needs the least gas", "are_only_lower_bounds": true}, "ground_state": {"method": "r²SCAN+rVV10", "program": "our DFT code", "energy_above_hull_meV_per_atom": 93, "magnetic_order": "none"}, "notes_on_the_results": {"notes": ["The limits are from vacancies of C, H, As, O and N; the vacancy of a whole C₂N₂H₁₀ group; interstitial C, H, As, O and N; the antisites C on H, C on As, C on O, C on N, H on C, H on As, H on O, H on N, As on C, As on H, As on O, As on N, O on C, O on H, O on As, O on N, N on C, N on H, N on As and N on O. Of the sites of H, only three were calculated. Net charges are in brackets, with any spin. The elements' usual charges are no guide here, so each is taken with its electrons paired at growing charges of both signs, up to one that is too great for it, and beyond 4 only as far as its ions' full charges lead. Unpaired electrons are tried where one of those states has a level for them. A listed state needn't be the defect's stable one anywhere in the gap, and at a high charge may include carriers that the host traps beside it. A defect that rebuilds its bonds in a way that wasn't calculated may cost less, which would make a limit too hopeful. No group was calculated as an interstitial. The supercell has 120 atoms, and its images lie 11.3 Å apart. There, at one mean-value k-point, away from Γ, VASP relaxed 471 defect structures with PBEsol, and then, with r²SCAN+rVV10, each defect's best at each charge that it held. A relaxation stops, often at its first step in the second functional, once it is predicted to gain under 4 meV more in the first or 8 meV in the second, and that gain is counted. One that runs out of steps may have up to 50 meV left. The size correction (after Kumagai and Oba) uses a static permittivity of 4.5 to 7.3 by axis.", "Aligned by the mean electrostatic potential, HSE06's valence-band top lies 0.45 eV below r²SCAN+rVV10's, and its conduction-band bottom 0.44 eV above r²SCAN+rVV10's, whose gap is 3.87 eV with the supercell's settings. HSE06 can make a gap this wide too narrow, and both limits too hopeful. In our tests the limits were up to 0.7 eV too hopeful in main-group oxides and nitrides, and the gaps fell shortest in salts, while those of titanates and a tantalate were about right. The chemical potentials are bounded by the crystal's competing phases, calculated in our DFT code with r²SCAN+rVV10 at 0 K, and by H₂, N₂ and O₂ at 1000 K and 1 bar, with free energies from CODATA and the NIST-JANAF tables. Any lower form of its own formula is ignored. These energies put the crystal 93 meV per atom above its competing phases of other formulas, so it is taken as level with them, which narrows the chemical potentials' range or fixes them. No growth is in equilibrium with so unstable a crystal. Its own atoms' chemical potentials are on average 0.09 eV higher than those that are used, and one element's may be many times that, which could shift a limit either way.", "p-type limit: not settled, since the atoms didn't settle around H on N (2+) and one form of As on O (+), which might pin first. The structures that did settle put it at 1.21 eV or more, counted from the valence-band top into the gap. With the Fermi level at that value, interstitial H (+) costs nothing. This is with chemical potentials, counted from the elements at 0 K, of 0.00 eV for C, −0.41 eV for H, 0.00 eV for As, −2.39 eV for O and −0.46 eV for N, in equilibrium with elemental As, elemental C, solid (NH₄)₂CO₃·H₂O from OQMD, solid H₂O from the Materials Project and solid (NH₄)₄(CO₃)(HCO₃)₂·H₂O from the Materials Project. By these energies the crystal can't form from H₂, N₂ and O₂ at 1000 K and 1 bar (−0.71 eV for H, −1.03 eV for N and −1.10 eV for O), so the growth that needs the least of those gases is taken, whether or not it is the best. For p-type doping it is usually the worst. The limit depends on how stable solid (NH₄)₂CO₃·H₂O really is, for which only a predicted structure was used.", "In that growth, with the Fermi level at the valence-band top, the formation energies, in the order in which the donors would pin it, are −1.21 eV for interstitial H (+), −1.11 eV for O on N (+), −0.84 eV for C on As (+), −0.29 eV for H on O (+), −0.34 eV for As on H (2+), −0.33 eV for As on N (2+), −0.29 eV for interstitial C (2+), −0.25 eV for the N vacancy (2+, spin 1/2), 0.21 eV for As on O (+), 0.42 eV for As on H (+, spin 1/2), 1.74 eV for C on H (3+), 0.58 eV for N on C (+), 0.65 eV for O on H (+), 1.56 eV for C on H (2+, spin 1/2), 0.93 eV for interstitial As (+), 0.93 eV for As on C (+), 1.03 eV for the H vacancy (+), 2.80 eV for C on O (2+), 1.58 eV for interstitial C (+, spin 1/2), 3.74 eV for N on As (2+), 2.13 eV for N on O (+), 2.93 eV for interstitial N (+, spin 1), 4.32 eV for N on As (+, spin 1/2) and 7.59 eV for O on As (+). Where a defect costs more at a greater charge, by these energies it never takes that charge with the Fermi level in the gap. For a lower form of the H vacancy (+), the As vacancy (+), the O vacancy (2+), the N vacancy (+), interstitial C (4+), a lower form of interstitial As (+), interstitial As (3+), interstitial O (2+), a lower form of interstitial N (+, spin 1), interstitial N (3+), interstitial N (2+), C on H (+), a lower form of C on H (3+), C on N (+), H on C (+), As on O (3+), As on O (5+), As on O (2+), As on N (+), O on C (2+), O on As (2+) and N on H (2+) there is only a rough estimate from PBEsol, by which each would pin the Fermi level later. Interstitial H (+) has 1 O at 0.98 Å, and one O atom has moved 1.0 Å towards it.", "n-type limit: not settled, since the atoms didn't settle around H on As (2−), which might pin first. The structures that did settle put it at 1.88 eV or more, counted from the conduction-band bottom into the gap. With the Fermi level at that value, the C₂N₂H₁₀ vacancy (2−) costs nothing. This is with chemical potentials, counted from the elements at 0 K, of 0.00 eV for C, −0.33 eV for H, 0.00 eV for As, −2.55 eV for O and −0.54 eV for N, in equilibrium with elemental As, elemental C, solid (NH₄)₂CO₃·H₂O from OQMD, solid H₂O from the Materials Project and solid NH₃·H₂O. By these energies the crystal can't form from H₂, N₂ and O₂ at 1000 K and 1 bar (−0.71 eV for H, −1.03 eV for N and −1.10 eV for O), so the growth that needs the least of those gases is taken, whether or not it is the best. For p-type doping it is usually the worst. The limit depends on how stable solid (NH₄)₂CO₃·H₂O really is, for which only a predicted structure was used.", "In that growth, with the Fermi level at the conduction-band bottom, the formation energies, in the order in which the acceptors would pin it, are −3.75 eV for the C₂N₂H₁₀ vacancy (2−), −1.63 eV for C on N (−), −1.50 eV for the H vacancy (−), −1.20 eV for the N vacancy (−), −2.90 eV for the As vacancy (3−), −0.93 eV for O on H (−), −0.82 eV for H on C (−), −0.81 eV for N on O (−), −1.10 eV for As on H (2−), −1.00 eV for N on H (2−), −0.90 eV for C on H (3−), −0.29 eV for As on O (−), −0.32 eV for the O vacancy (2−), −0.05 eV for As on C (−), −0.05 eV for C on O (2−), 0.15 eV for As on O (2−, spin 1/2), 0.27 eV for interstitial As (−), 0.34 eV for H on O (−), 0.40 eV for As on H (−, spin 1/2), 0.96 eV for C on H (2−, spin 1/2), 0.72 eV for N on C (−), 0.75 eV for the O vacancy (−, spin 1/2), 1.55 eV for N on As (2−), 1.13 eV for C on As (−), 1.15 eV for N on H (−, spin 1/2), 2.50 eV for O on As (2−, spin 1/2), 2.07 eV for C on H (−), 3.09 eV for N on As (−, spin 1/2) and 4.74 eV for O on As (−). Where a defect costs more at a greater charge, by these energies it never takes that charge with the Fermi level in the gap. For the C vacancy (2−), the H vacancy (3−), the As vacancy (−), the C₂N₂H₁₀ vacancy (4−), the C₂N₂H₁₀ vacancy (6−), the C₂N₂H₁₀ vacancy (8−), interstitial C (2−), interstitial C (4−), interstitial H (−), interstitial H (3−), interstitial As (3−), interstitial O (2−), interstitial O (4−), interstitial N (−), interstitial N (3−), a lower form of C on H (−), a lower form of C on As (−), C on O (4−), a lower form of H on C (−), H on C (3−), H on O (3−), H on N (2−), As on C (3−), a lower form of As on H (2−), As on H (4−), As on O (3−), As on N (2−), As on N (4−), O on C (2−), O on H (3−), O on As (3−) and O on N (−) there is only a rough estimate from PBEsol, by which each would pin the Fermi level later. Around the C₂N₂H₁₀ vacancy (2−), its 6 nearest O (at first 3.43 to 4.09 Å away) move about 0.05 Å outwards, and its 4 nearest H (at first 3.96 to 3.99 Å away) move about 0.1 Å inwards, counted from where the group's middle was.", "The C vacancy (2+), the C vacancy (+), the H vacancy (3+), the As vacancy (3+), the As vacancy (2+), the O vacancy (4+), the N vacancy (3+), the C₂N₂H₁₀ vacancy (2+), the C₂N₂H₁₀ vacancy (+), interstitial H (3+), interstitial H (2+), interstitial As (5+), interstitial As (4+), interstitial O (4+), interstitial O (3+), C on As (3+), C on As (2+), C on O (4+), C on O (3+), C on N (3+), C on N (2+), H on C (3+), H on C (2+), H on As (2+), H on O (3+), H on O (2+), H on N (4+), H on N (3+), As on C (3+), As on C (2+), As on H (4+), As on H (3+), As on O (7+), As on N (4+), As on N (3+), O on C (4+), O on H (3+), O on H (2+), O on As (3+), O on N (3+), O on N (2+), N on C (3+), N on C (2+), N on H (4+), N on H (3+), N on As (4+), N on As (3+), N on O (3+) and N on O (2+) are left out, since each doesn't hold that charge here, and takes electrons from the valence band or from distant atoms. The C vacancy (4−), the As vacancy (5−), the O vacancy (4−), the O vacancy (3−), the N vacancy (3−), C on As (3−), C on As (2−), C on N (3−), H on As (4−), H on N (4−), H on N (3−), O on C (4−), O on As (5−), O on N (3−), O on N (2−), N on C (3−), N on C (2−), N on H (4−), N on H (3−), N on As (4−), N on As (3−), N on O (3−) and N on O (2−) are left out, since each doesn't hold that charge here, and gives electrons to the conduction band or to distant atoms. The H vacancy (2+), interstitial As (2+), C on O (+), O on C (3+), the As vacancy (2−) and C on O (−) are left out, since each gave no energy, so a limit may in truth lie deeper in the gap. Whether a defect holds a charge was tested only in PBEsol or r²SCAN, so a state that is left out might be held with the Fermi level between r²SCAN's band edge and HSE06's. One of the runs for each of interstitial C (2+) and interstitial O (4+) gave no usable energy, so a cheaper form may have been missed. A hole or an electron in a wide orbital that is made of a band's own states is taken to move with that band's edge from r²SCAN to HSE06. The formation energies above include that change, which is 0.44 eV for As on O (2−, spin 1/2)."]}, "run_times": {"this_property": ["Our DFT code, r²SCAN single point (40 atoms, 24 k-points): 20 s on 4 vCPUs (AMD EPYC).", "Our DFT code, r²SCAN single point (40 atoms, 120 k-points): 12 s on 16 vCPUs (AMD EPYC).", "Our DFT code, r²SCAN single point with band energies, 3 runs (40 atoms, 24 k-points): from 8 s (bands at 22 k-points) to 10 s (bands at 64 k-points) on 16 vCPUs (AMD EPYC), summing to 27 s.", "Our DFT code, HSE06 single point with band energies (40 atoms, 24 k-points, bands at 3 k-points): 2.0 min on 16 vCPUs (AMD EPYC).", "Our DFT code, r²SCAN single point with band energies (40 atoms, 60 k-points, bands at 4 k-points): 7 s on 16 vCPUs (AMD EPYC).", "Our DFT code, r²SCAN DFPT Γ-point phonons, permittivity and Born charges with their ground state (40 atoms, 24 k-points, further k-points of its own for the field's response): 40 s on 16 vCPUs (AMD EPYC).", "pydefect, finite-size charge corrections, 531 runs: 1 to 4 s each on 4 vCPUs, summing to 22 min.", "Our DFT code, r²SCAN DFPT permittivity and Born charges with their ground state (40 atoms, 24 k-points, further k-points of its own for the field's response): 10 s on 16 vCPUs (AMD EPYC).", "Our DFT code, RPA@r²SCAN dielectric matrix at one q-point with its ground state (40 atoms, 3 k-points, 1,608 empty bands, 150 eV screening cutoff): 64 s on 16 vCPUs (Intel Xeon).", "Our DFT code, DD-RSH-CAM single point (40 atoms, 24 k-points): 2.9 min on 16 vCPUs (Intel Xeon).", "Our DFT code, DD-RSH-CAM's screened stand-in single point with band energies (40 atoms, 24 k-points, bands at 3 k-points): 3.4 min on 16 vCPUs (Intel Xeon).", "Its runs, timed or not, include those on the perfect crystal, and any on an element, but not those behind its hull of competing phases."]}}